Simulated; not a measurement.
{"formula": "LaPt4Si", "space_group": "Cmcm", "property": "relaxed structure and formation energy", "method": {"name": "r²SCAN", "program": "our DFT code", "known_error": "On alloys and other crystals with few anions or none in our tests, it missed measured formation enthalpies by 0.05 eV per atom and volumes by 1.5% on average. Its competing phases and elements may have used any of our builds. Put on one zero, their energies agreed within 0.13 meV per atom in nine of ten, but about one magnetic run in fifty ended in another state."}, "notes": ["A learned potential took the relaxation's first steps, and DFT finished it. No distortion of lower symmetry was looked for, except any that an order of spins or orbitals brings, so the crystal may be unstable against one.", "The values with spin–orbit coupling rest on a further run, with no atom moved. All the others leave it out. In our tests on six compounds, our DFT code and VASP differed by 0.01 eV per atom on average in the coupling's effect on the formation energy.", "The hull is built from a list of measured and predicted phases of these elements, in the same method. Most of those were relaxed by a learned potential and then loosely by DFT, which in a few left the potential's cell as it was.", "In our tests the cohesive energies of 22 transition metals missed by 0.4 eV per atom on average, and a compound carries its elements' errors in proportion.", "The states at the Fermi level are averaged over about 0.1 eV.", "A label such as Pt1 counts that element's sites, in the structure's order.", "The formation energy is relative to double hcp La, fcc Pt and diamond Si."], "values": {"formation_energy_eV_per_atom": -0.947, "energy_above_hull_meV_per_atom": 121, "cohesive_energy_eV_per_atom": 6.17, "band_gap_eV": 0.0, "states_at_fermi_level_per_eV_per_atom": 0.33, "unenhanced_sommerfeld_coefficient_mJ_per_K2_per_mol_of_atoms": 0.78, "density_g_per_cm3": 14.85, "volume_Å3_per_atom": 17.66, "magnetic_order": "none", "formation_energy_with_spin_orbit_eV_per_atom": -0.907, "band_gap_with_spin_orbit_eV": 0.0, "states_at_fermi_level_with_spin_orbit_per_eV_per_atom": 0.35, "dimensions_of_bonding": 3, "is_polar": false, "nearest_neighbours_Å": {"Pt–Si": 2.35, "Pt–Pt": 2.75, "La–Pt": 2.91}, "neighbours": {"La": "11 Pt at 2.91 to 3.40 Å and 2 Si at 3.22 Å", "Pt1": "8 Pt (2 at 2.91, 4 at 2.94 and 2 at 3.39 Å) and 4 La at 3.07 Å [cuboctahedron]", "Pt2": "1 Si at 2.35 Å, 8 Pt (4 at 2.89 and 4 at 2.94 Å) and 3 La (1 at 2.91 and 2 at 3.40 Å)", "Pt3": "3 Si (1 at 2.36 and 2 at 2.55 Å), 6 Pt at 2.75 to 2.91 Å and 2 La at 3.13 Å", "Si": "7 Pt (1 at 2.35, 2 at 2.36 and 4 at 2.55 Å) and 2 La at 3.22 Å"}, "shortest_distances_of_other_pairs_Å": {"Si–Si": 3.97}, "lowest_mixture_of_other_formulas": [{"formula": "La2Pt8Si", "space_group": "Amm2", "share_of_atoms": 0.489, "formation_energy_eV_per_atom": -1.033, "structure_is_from": "OQMD"}, {"formula": "LaPt3Si", "space_group": "P4mm", "share_of_atoms": 0.306, "formation_energy_eV_per_atom": -1.175, "structure_is_from": "the Materials Project"}, {"formula": "La3Pt23Si11", "space_group": "Fm-3m", "share_of_atoms": 0.206, "formation_energy_eV_per_atom": -0.992, "structure_is_by_analogy": true}], "energy_above_that_mixture_meV_per_atom": 121}, "structure": {"cell": {"a": 4.01, "b": 15.565, "c": 6.789}, "sites": [["La", "4c", 0, 0.3981, 0.25], ["Pt", "4a", 0, 0, 0], ["Pt", "4c", 0, 0.5852, 0.25], ["Pt", "8f", 0, 0.1858, 0.0475], ["Si", "4c", 0, 0.7359, 0.25]], "relaxed_in": "r²SCAN", "before_relaxation": {"source": "a calculated one from the Alexandria database", "space_group": "Cmcm", "cell": {"a": 4.024, "b": 15.63, "c": 6.838}, "sites": [["La", "4c", 0, 0.3978, 0.25], ["Pt", "4a", 0, 0, 0], ["Pt", "4c", 0, 0.5849, 0.25], ["Pt", "8f", 0, 0.1854, 0.0476], ["Si", "4c", 0, 0.7366, 0.25]]}}, "notes_on_the_results": {"notes": ["Another structure of this formula, one built by analogy with a form of LaNi₄Si, in space group Cmmm, lies 36 meV per atom below the crystal. That structure has a formation energy of −0.983 eV per atom and 18.0 Å³ per atom, and is listed with 6 atoms in its primitive cell. On its own mesh of k-points, that structure's gap is zero in r²SCAN.", "No lower state came from starting with parallel spins."]}, "run_times": {"relaxation_and_ground_state": ["The learned potential PET-MAD, first guess at the structure, which DFT may not use (12 atoms): 14 s on 4 vCPUs (AMD EPYC).", "Our DFT code, r²SCAN single point, 4 runs (12 atoms): from 14 s (162 k-points, light settings) to 31 s (162 k-points, spin-polarised, light settings) on 4 vCPUs (Intel Xeon), summing to 94 s.", "Our DFT code, r²SCAN single point (12 atoms, 480 k-points): 12 s on 16 vCPUs (Intel Xeon).", "Our DFT code, r²SCAN relaxation, 2 runs (12 atoms): 9 s (480 k-points, 4 steps) and 15 s (200 k-points, 5 steps) on 16 vCPUs.", "Our DFT code, r²SCAN single point with band energies (12 atoms, 240 k-points, bands at 217 k-points): 9 s on 16 vCPUs (AMD EPYC).", "Our DFT code, r²SCAN single point with density of states (12 atoms, 135 k-points, 1,080-point k-mesh for the density of states): 11 s on 16 vCPUs (Intel Xeon).", "Our DFT code, r²SCAN+SOC single point with density of states (12 atoms, 135 k-points, 1,080-point k-mesh for the density of states): 3.0 min on 16 vCPUs (Intel Xeon).", "Together these used 71 vCPU-minutes."]}}